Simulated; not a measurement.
{"formula": "Mg3Zn4Ga2", "space_group": "C2/m", "property": "Bader charges", "method": {"name": "r²SCAN, with Bader's analysis of the density", "program": "our DFT code", "known_error": "In our tests on over 100 crystals, our DFT code's and VASP's mean charges of an element differed by 0.01 e in the median, and by about 0.3 e at most, in perchlorates, where our DFT code's match a calculation with all the electrons."}, "notes": ["Sites are numbered by element in the order of the structure's list, and are given only where an element's atoms differ by 0.05 e or more.", "A Bader charge is not an oxidation state: in a salt it's usually smaller, and in an alloy it also counts how the atoms share the space.", "Our own script averages the atoms' charges, and gives any maximum of the density on a bond between two like atoms of a non-metal or metalloid to those atoms.", "Electrons between the atoms, as in an electride, count as an atom's unless the density has a maximum there."], "values": {"mean_charges_e": {"Mg": 1.58, "Zn": -0.68, "Ga": -1.01}, "charges_of_unlike_sites_e": {"Zn1": -0.62, "Zn2": -0.75}, "mean_basin_volumes_Å3": {"Mg": 6.4, "Zn": 21.4, "Ga": 24.6}}, "structure": {"cell": {"a": 9.643, "b": 4.294, "c": 8.284, "beta": 115.96}, "sites": [["Mg", "2a", 0, 0, 0], ["Mg", "4i", 0.3359, 0, 0.3253], ["Zn", "4i", 0.0777, 0, 0.4129], ["Zn", "4i", 0.2965, 0, 0.9661], ["Ga", "4i", 0.3898, 0, 0.7258]], "relaxed_in": "r²SCAN", "starting_structure": "a calculated one from the Alexandria database"}, "ground_state": {"method": "r²SCAN", "program": "our DFT code", "energy_above_hull_meV_per_atom": 52, "magnetic_order": "none"}, "run_times": {"this_property": ["Our DFT code, r²SCAN single point with Bader charges (9 atoms, 576 k-points): 15 s on 16 vCPUs (AMD EPYC)."]}}